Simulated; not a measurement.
{"formula": "VMoAl", "space_group": "Cmcm", "property": "relaxed structure and formation energy", "method": {"name": "r²SCAN", "program": "dft", "known_error": "On alloys and other crystals with few anions or none in our tests, it missed measured formation enthalpies by 0.05 eV per atom and volumes by 1.5% on average. Its competing phases and elements may have used any of our builds. Put on one zero, their energies agreed within 0.13 meV per atom in nine of ten, but about one magnetic run in fifty ended in another state."}, "notes": ["A learned potential took the relaxation's first steps, and DFT finished it. No distortion of lower symmetry was looked for, except any that an order of spins or orbitals brings, so the crystal may be unstable against one.", "In our tests the cohesive energies of 22 transition metals missed by 0.4 eV per atom on average, and a compound carries its elements' errors in proportion.", "The states at the Fermi level are averaged over about 0.1 eV.", "The formation energy is relative to bcc V, bcc Mo and fcc Al.", "Our list of phases has no other structure of this formula, so none was compared."], "structure": {"cell": {"a": 4.298, "b": 9.35, "c": 4.331}, "sites": [["V", "4c", 0, 0.2492, 0.25], ["Mo", "4c", 0, 0.5944, 0.25], ["Al", "4c", 0, 0.9132, 0.25]], "relaxed_in": "r²SCAN", "before_relaxation": {"source": "a calculated one from the Alexandria database", "space_group": "Cmcm", "cell": {"a": 4.318, "b": 9.374, "c": 4.364}, "sites": [["V", "4c", 0, 0.249, 0.25], ["Mo", "4c", 0, 0.5944, 0.25], ["Al", "4c", 0, 0.913, 0.25]]}}, "values": {"formation_energy_eV_per_atom": -0.244, "energy_above_hull_meV_per_atom": 56, "cohesive_energy_eV_per_atom": 4.88, "band_gap_eV": 0.0, "states_at_fermi_level_per_eV_per_atom": 0.43, "unenhanced_sommerfeld_coefficient_mJ_per_K2_per_mol_of_atoms": 1.02, "density_g_per_cm3": 6.64, "volume_Å3_per_atom": 14.5, "magnetic_order": "none", "dimensions_of_bonding": 3, "is_polar": false, "nearest_neighbours_Å": {"V–Mo": 2.59, "V–Al": 2.64}, "neighbours": {"V": "5 Mo (2 at 2.59, 2 at 2.61 and 1 at 3.23 Å), 5 Al (2 at 2.64, 2 at 2.65 and 1 at 3.14 Å) and 4 V at 3.05 Å", "Mo": "5 V (2 at 2.59, 2 at 2.61 and 1 at 3.23 Å), 7 Al (2 at 2.74, 1 at 2.98 and 4 at 3.05 Å) and 2 Mo at 2.79 Å", "Al": "5 V (2 at 2.64, 2 at 2.65 and 1 at 3.14 Å), 2 Al at 2.71 Å and 7 Mo (2 at 2.74, 1 at 2.98 and 4 at 3.05 Å)"}, "lowest_mixture_of_other_formulas": [{"formula": "VMo5Al2", "space_group": "P-4m2", "share_of_atoms": 0.533, "formation_energy_eV_per_atom": -0.274, "structure_is_from": "OQMD"}, {"formula": "VAl", "space_group": "P2_1/m", "share_of_atoms": 0.333, "formation_energy_eV_per_atom": -0.351, "structure_is_from": "OQMD"}, {"formula": "V3Al", "space_group": "Fm-3m", "share_of_atoms": 0.133, "formation_energy_eV_per_atom": -0.278, "structure_is_from": "our own calculations"}], "energy_above_that_mixture_meV_per_atom": 56}, "notes_on_the_results": {"notes": ["The hull is built from a list of measured and predicted phases of these elements, in the same method. Most of those were relaxed by a learned potential and then loosely by DFT, which in a few left the potential's cell as it was. Where a further search of such a phase's structure and magnetic order ended lower and lowers the hull, that result counts.", "No lower state came from starting with parallel or opposed spins."]}, "run_times": {"relaxation_and_ground_state": ["The learned potential PET-OMat, first guess at the structure, which DFT may not use (6 atoms): 9 s on 4 vCPUs (AMD EPYC).", "r²SCAN single point, 10 runs: from 4 s (6 atoms, 420 k-points, light settings) to 18 s (12 atoms, 210 k-points, spin-polarised, light settings) on 4 vCPUs, summing to 93 s.", "r²SCAN single point, 2 runs (12 atoms, 192 k-points, spin-polarised, light settings): 11 to 13 s each on 16 vCPUs (Intel Xeon).", "r²SCAN relaxation (6 atoms, 480 k-points, 6 steps): 16 s on 4 vCPUs (Intel Xeon).", "r²SCAN single point with band energies (6 atoms, 640 k-points, bands at 418 k-points): 5 s on 16 vCPUs (AMD EPYC).", "Together these used 16 vCPU-minutes."]}}